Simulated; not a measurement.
{"formula": "Ti5B2Bi", "space_group": "I4/mcm", "property": "electric field gradients and quadrupole couplings", "method": {"name": "r²SCAN", "program": "dft", "known_error": "In our tests on 74 crystals, none a known magnet or with a U, 83 quadrupole couplings lay typically 10% from the measured ones, but small ones can be far off, and in four salts with nearly degenerate d orbitals Fe's Mössbauer splittings were mostly 1.6 to 3 times too large."}, "notes": ["The gradients are for atoms at rest. Vzz is the tensor's principal value of largest size. A coupling is the size of eQVzz/h, for the isotope's tabulated quadrupole moment Q (Stone, IAEA, INDC(NDS)-0833, 2021, and for Bi arXiv:2503.19488). A site's number counts its element's sites in the structure's order. The gradients are calculated with harder PAW data than usual, which can change the gradients at elements other than Bi by about a tenth.", "Spin–orbit coupling is left out, which can move the gradients at and beside Bi. In our tests it moved some heavy elements' by next to nothing, and Bi's in Bi₂Se₃ by over half.", "The gradients are those of the magnetic state, whose order, uneven filling of the orbitals or slight distortion can give a site a gradient or an asymmetry that the structure's symmetry forbids. Where it makes a site's atoms differ, the largest is given. An NQR line leaves out the hyperfine field of that order, which would split it.", "The remaining notes are on the crystal's structure and ground state.", "r²SCAN can give a metal moments that are too large, or that the real one lacks, and can choose the wrong order."], "caution": "Some of these results are doubtful; see the notes after them.", "values": {"sites": {"Ti1": {"Vzz_1e21_V_per_m2": 7.04, "asymmetry": 0.0, "isotope": "49Ti", "quadrupole_coupling_size_MHz": 42.1, "highest_NQR_line_MHz": 9.01}, "Ti2": {"Vzz_1e21_V_per_m2": -2.45, "asymmetry": 0.14, "isotope": "49Ti", "quadrupole_coupling_size_MHz": 14.6, "highest_NQR_line_MHz": 3.13}, "B": {"Vzz_1e21_V_per_m2": 0.41, "asymmetry": 0.07, "isotope": "11B", "quadrupole_coupling_size_MHz": 0.405, "highest_NQR_line_MHz": 0.203}, "Bi": {"Vzz_1e21_V_per_m2": 22.2, "asymmetry": 0.0, "Vzz_axis": "along c (towards a neighbouring Ti)", "isotope": "209Bi", "quadrupole_coupling_size_MHz": 226, "highest_NQR_line_MHz": 37.7}}}, "structure": {"cell": {"a": 6.211, "c": 12.565}, "sites": [["Ti", "4c", 0, 0, 0], ["Ti", "16l", 0.1731, 0.6731, 0.1183], ["B", "8h", 0.3884, 0.8884, 0], ["Bi", "4a", 0, 0, 0.25]], "relaxed_in": "r²SCAN", "starting_structure": "a calculated one from the Alexandria database"}, "ground_state": {"method": "r²SCAN", "program": "dft", "energy_above_hull_meV_per_atom": 88, "magnetic_order": "ferromagnetic"}, "notes_on_the_results": {"notes": ["By Löwdin's projections, Bi's p orbital along the axis of Vzz holds 1.24 electrons, and the two across it 1.35 each on average. These counts move charge from anions to cations, so they compare only between sites with like neighbours, and to about 0.03 electron. In our tests an imbalance of under 0.2 electron followed the gradient poorly.", "At Ti1, Ti2 and B, a coarser mesh of k-points may change the gradient by up to a quarter, or by 0.04 × 10²¹ V/m² where it is small."]}, "run_times": {"this_property": ["r²SCAN single point with electric field gradients, 2 runs (16 atoms, spin-polarised, 800 eV cutoff): 77 s (392 k-points) and 1.8 min (800 k-points) on 16 vCPUs.", "r²SCAN single point (16 atoms, 8×8×8 k-mesh, spin-polarised): 41 s on 16 vCPUs (AMD EPYC).", "Together these used 61 vCPU-minutes."]}}